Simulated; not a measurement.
{"formula": "In0.5La0.5Te", "space_group": "Fm-3m", "property": "random alloy", "of": {"alloy": "In1-xLaxTe", "x": 0.5}, "method": {"name": "r²SCAN+rVV10 on a special quasirandom cell of 60 atoms, at 0 K and without the entropy of mixing; the gap is HSE06's without spin–orbit coupling, from that cell's highest filled level to its lowest empty one", "program": "The DFT code, and icet 4.0 for the arrangement", "known_error": "We have no test on such alloys, and in our tests on eight alloys of two metals, the mixing energy missed the measured or fitted one by 17 meV per atom on average, and by 48 in Cu–Au."}, "notes": ["Neither end member was found to have moments, and the cell was calculated without spin.", "Spin–orbit coupling is left out, which may narrow the gap.", "The distances are means over each shared site's 6 nearest atoms.", "The formation energy is relative to fcc In, double hcp La and trigonal Te."], "caution": "Some of these results are doubtful; see the notes after them.", "structure": {"cell": {"a": 6.603}, "sites": [[{"In": 0.5, "La": 0.5}, "4a", 0, 0, 0], ["Te", "4b", 0.5, 0.5, 0.5]], "relaxed_in": "r²SCAN+rVV10", "starting_structure": "one between the relaxed InTe and LaTe, both begun in the structure of InTe, which is a measured one from the Crystallography Open Database"}, "values": {"band_gap_eV": null, "mixing_energy_meV_per_atom": -59.2, "interaction_parameter_eV_per_shared_site": -0.474, "formation_energy_eV_per_atom": -1.176, "density_g_per_cm3": 5.87, "volume_Å3_per_atom": 35.98, "volume_above_vegards_law_percent": 13.7, "mean_nearest_neighbour_distances_Å": {"In–Te": 3.37, "La–Te": 3.24}}, "ground_state": {"method": "r²SCAN+rVV10", "program": "dft", "energy_above_hull_meV_per_atom": 153}, "notes_on_the_results": {"notes": ["Its gap in HSE06 has no value. It could not be settled whether the bands cross in HSE06.", "By a learned potential, LaTe would distort in this structure and gain 3 meV per atom. Its energy and volume leave that out, while the alloy's cell was free to distort, so the mixing energy may be too low, and the departure from Vegard's law may be the distortion's.", "Among measured and predicted phases the hull is of LaInTe2 (Amm2), and lies 212 meV per atom below the end members in this structure, from which the mixing energy is taken.", "The mixing energy takes the end members on their usual meshes, and would be −58.3 meV per atom with them on the cell's own k-points. In our tests on small cells of metals, the k-points left errors of up to 4 meV per atom in the mixing energy.", "The structure is the supercell's average, in InTe's symmetry, and the atoms lie up to 0.28 Å from its sites. A learned potential took the relaxation's first steps, and DFT finished it.", "The crystal lies 153 meV per atom above another structure of this formula, one from Alexandria in space group Amm2. That structure has a formation energy of −1.328 eV per atom and 31.0 Å³ per atom, and is listed with 4 atoms in its primitive cell. On its own mesh of k-points, that structure's gap is 0.3 eV in r²SCAN+rVV10 (a full calculation, which looks between those k-points, may find it up to 1 eV narrower, or closed)."]}, "run_times": {"this_property": ["r²SCAN+rVV10 single point, 3 runs (2 atoms): from 7 s (1,024 k-points, light settings) to 9 s (5×5×5 k-mesh, spin-polarised) on 4 vCPUs (Intel Xeon), summing to 24 s.", "r²SCAN+rVV10 relaxation, 3 runs (2 atoms): from 10 s (12×12×12 k-mesh, spin-polarised, 5 steps) to 20 s (15×15×15 k-mesh, 4 steps) on 4 vCPUs, summing to 43 s.", "r²SCAN+rVV10 single point with band energies (2 atoms, 9×9×9 k-mesh, bands at 132 k-points): 8 s on 4 vCPUs (Intel Xeon).", "r²SCAN+rVV10 single point with density of states (2 atoms, 13×13×13 k-mesh): 8 s on 4 vCPUs (Intel Xeon).", "r²SCAN+rVV10+SOC single point with density of states (2 atoms, 13×13×13 k-mesh): 17 s on 4 vCPUs (Intel Xeon).", "The learned potential PET-MAD, first guess at the structure, which DFT may not use (2 atoms): 10 s on 4 vCPUs (AMD EPYC).", "r²SCAN+rVV10 single point, 10 runs: from 5 s (2 atoms, 9×9×9 k-mesh, light settings) to 29 s (2 atoms, 1,800 k-points) on 4 vCPUs, summing to 1.7 min.", "r²SCAN+rVV10 single point, 2 runs: 14 s (2 atoms, 1,800 k-points) and 5.1 min (60 atoms, 60 k-points) on 16 vCPUs (Intel Xeon).", "r²SCAN+rVV10 relaxation, 6 runs (2 atoms): from 9 s (8×8×8 k-mesh, 2 steps) to 24 s (7×7×7 k-mesh, spin-polarised, 7 steps) on 4 vCPUs (Intel Xeon), summing to 96 s.", "r²SCAN+rVV10 relaxation (60 atoms, 3×3×3 k-mesh, 6 steps): 8.3 min on 16 vCPUs (Intel Xeon).", "r²SCAN+rVV10 single point with band energies (2 atoms, 9×9×9 k-mesh, bands at 132 k-points): 11 s on 4 vCPUs (Intel Xeon).", "r²SCAN+rVV10 single point with band energies, 3 runs (60 atoms, 3×3×3 k-mesh): from 7.9 min (bands at 46 k-points) to 15 min (bands at 60 k-points) on 16 vCPUs (Intel Xeon), summing to 38 min.", "The learned potential PET-MAD, relaxations of the shaken end members, with the choice of their supercell (60 atoms): 57 s on 4 vCPUs (AMD EPYC).", "icet and the learned potential PET-MAD, search for a special quasirandom structure, and its relaxation to start DFT from (60 atoms): 39 s on 4 vCPUs (AMD EPYC).", "HSE06 single point with band energies (60 atoms, 4 k-points, bands at 3 k-points): 8.6 min on 32 vCPUs (Intel Xeon).", "Together these used 19 vCPU-hours.", "Of these, the runs added for a random alloy's supercell (methods run: r²SCAN+rVV10, a learned potential, HSE06) used 19 vCPU-hours.", "A calculation may also rest on runs that weren't added for it.", "Its runs, timed or not, include those on its pure end members."]}}